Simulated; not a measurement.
{"formula": "CaFeNb2N4", "space_group": "Cmcm", "property": "plasma frequency and Fermi velocity", "method": {"name": "r²SCAN", "program": "The DFT code and BoltzTraP2 26.3.1", "known_error": "In our tests on 28 metals, its plasma frequencies missed the measured ones by 13% in the median and were mostly too high, most of all in the magnets Fe and FeSn, at 1.7 and 2.6 times the measured."}, "notes": ["The sums over the Fermi surface are at 300 K, without spin–orbit coupling. The plasma frequency is Drude's, unscreened. All electrons are taken to have one mean free path λ, which isn't calculated. Correlations that make electrons heavier are left out.", "These are the figures of the magnetic order that is given, and can change much with that order.", "The remaining notes are on the crystal's structure and ground state.", "r²SCAN can give a metal moments that are too large, or that the real one lacks, and can choose the wrong order."], "caution": "Some of these results are doubtful; see the notes after them.", "values": {"plasma_frequency_eV": 1.62, "rms_fermi_velocity_1e5_m_per_s": 2.53, "resistivity_times_mean_free_path_1e-16_ohm_m2": 52.7, "lowest_plasma_frequency_eV": 0.9, "highest_plasma_frequency_eV": 2.15, "resistivity_times_mean_free_path_along_best_axis_1e-16_ohm_m2": 33.6, "resistivity_times_mean_free_path_along_worst_axis_1e-16_ohm_m2": 139}, "structure": {"cell": {"a": 3.125, "b": 10.7, "c": 10.813}, "sites": [["Ca", "4c", 0, 0.1066, 0.25], ["Fe", "4c", 0, 0.8405, 0.25], ["Nb", "8f", 0, 0.3694, 0.0481], ["N", "4a", 0, 0, 0], ["N", "4c", 0, 0.4405, 0.25], ["N", "8f", 0, 0.2717, 0.6115]], "relaxed_in": "r²SCAN", "starting_structure": "a calculated one from the Alexandria database"}, "ground_state": {"method": "r²SCAN", "program": "dft", "energy_above_hull_meV_per_atom": 34, "magnetic_order": "antiferromagnetic"}, "notes_on_the_results": {"notes": ["The plasma frequency is 2.15 eV along a, 1.56 along c and 0.90 along b, with a root mean square of 1.62. On their own k-mesh, these sums have 0.18 states per eV and atom at the Fermi level.", "The resistivity times λ is 33.6 × 10⁻¹⁶ Ω m² along a, 50.1 along c and 139 along b, with a harmonic mean of 52.7.", "A check of the slopes at some points suggests that the interpolation makes the plasma frequency about 3% too low.", "The remaining notes are on the crystal's structure and ground state.", "A non-collinear magnetic order, of which none was calculated, is likely to be lower.", "In its magnetic order, a distortion shifts atoms by up to 0.01 Å, which is averaged out in the structure that is given.", "The ground state's bands, in r²SCAN, touch or overlap only slightly, and that functional can close a real gap."]}, "run_times": {"this_property": ["r²SCAN single point with band energies, 57 runs (32 atoms, 320 k-points, spin-polarised): from 2.6 min (bands at 127 k-points) to 6.5 min (bands at 496 k-points) on 16 vCPUs (AMD EPYC), summing to 3.4 h.", "BoltzTraP2, band interpolation and Boltzmann transport, 4 runs (32 atoms, 18 bands): from 4 s (127 irreducible k-points) to 35 s (2,342 irreducible k-points) on 4 vCPUs (AMD EPYC), summing to 52 s.", "BoltzTraP2, band interpolation and Boltzmann transport, 2 runs (32 atoms, 18 bands): 1.7 min (6,700 irreducible k-points) and 12 min (14,368 irreducible k-points) on 32 vCPUs (AMD EPYC).", "Together these used 62 vCPU-hours."]}}